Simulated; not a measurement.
{"formula": "RhPTe", "space_group": "P2_1/c", "property": "orbital make-up of the electronic states", "method": {"name": "r²SCAN, with Löwdin's projections of the states", "program": "our DFT code", "known_error": "In our tests on 61 crystals, our DFT code and VASP agreed within 0.05 eV on a centre and 1 point on a share nine times in ten, but another choice of orbitals often changes a share by 10 to 60% of itself, and typically moves a centre by 0.1 eV, or by 0.3 for an early metal's d and 0.7 for a metal's p."}, "notes": ["Our DFT code projects the states on free atoms' orbitals, made orthogonal by Löwdin's method, and our own script averages over energy, so counts and shares are approximate.", "A shell's centre is the mean energy of the middle 80% of its filled states, over all its element's atoms, and its marks are the means around their 10% and 90% points. Its count includes its share of the bonds, so a formally empty shell has one too.", "Energies are from the valence-band top, and states are counted down to −12 eV, or −17 for P 3p, Te 5s and Te 5p. A shell may have gaps between its marks, so its centre is a mean and needn't be a level. Weight in a distant band can pull a mark far out, and the centre too.", "The shares of the highest filled and the lowest empty state are means over any states that are degenerate with them. Those within 0.3 eV can differ, since a flatter band nearby can outweigh that state.", "The rest of the states lies in shells that aren't named, such as most elements' outer s, or in no orbital, as between the atoms. Most metals' empty p shells aren't projected on, so their neighbours' counts and shares take in part of that weight.", "These states are calculated without spin–orbit coupling, which would split Te 5p."], "caution": "The crystal's structure or ground state is in some doubt; see the notes after the results.", "structure": {"cell": {"a": 6.308, "b": 6.069, "c": 6.237, "beta": 104.4}, "sites": [["Rh", "4e", 0.2228, 0.0226, 0.2405], ["P", "4e", 0.131, 0.1261, 0.8627], ["Te", "4e", 0.3418, 0.6222, 0.1581]], "relaxed_in": "r²SCAN", "starting_structure": "a calculated one from the Alexandria database"}, "values": {"filled_shells": {"Rh 4d": {"electrons_per_atom": 8.2, "centre_eV": -3.45, "lower_mark_eV": -5.8, "upper_mark_eV": -1.8}, "P 3p": {"electrons_per_atom": 3.4, "centre_eV": -4.19, "lower_mark_eV": -7.3, "upper_mark_eV": -1.4}, "Te 5s": {"electrons_per_atom": 1.8, "centre_eV": -12.26, "lower_mark_eV": -13.8, "upper_mark_eV": -7.3}, "Te 5p": {"electrons_per_atom": 4.0, "centre_eV": -4.09, "lower_mark_eV": -7.4, "upper_mark_eV": -1.3}}, "shares_within_0.3_eV_of_the_valence_band_top_percent": {"Te 5p": 47, "P 3p": 33, "Rh 4d": 14, "Te 5s": 1, "the rest": 6}, "shares_within_0.3_eV_of_the_conduction_band_bottom_percent": {"Rh 4d": 50, "P 3p": 17, "Te 5p": 9, "Te 5s": 7, "the rest": 17}, "shares_of_the_highest_filled_state_percent": {"Te 5p": 49, "P 3p": 34, "Rh 4d": 10, "the rest": 5}, "shares_of_the_lowest_empty_state_percent": {"Rh 4d": 54, "P 3p": 14, "Te 5s": 8, "Te 5p": 6, "the rest": 18}}, "ground_state": {"method": "r²SCAN", "program": "our DFT code", "energy_above_hull_meV_per_atom": 16, "magnetic_order": "none"}, "notes_on_the_results": {"notes": ["The remaining notes are on the crystal's structure and ground state.", "The crystal lies 16 meV per atom above another structure of this formula, one from Alexandria in space group Pbca.", "In r²SCAN, a gap as narrow as this crystal's is often half the real one, or less."]}, "run_times": {"this_property": ["Our DFT code, r²SCAN single point with density of states (12 atoms, 5×5×5 k-mesh, 9×9×9 k-mesh for the density of states): 19 s on 16 vCPUs (AMD EPYC)."]}}